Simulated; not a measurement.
{"formula": "Ba2BiAlS5", "space_group": "Pnma", "property": "surface energy and band edges", "of": {"face": "(0 1 0)", "termination": "Ba, with S at 0.37 Å beneath it as cut"}, "method": {"name": "r²SCAN+rVV10 on a slab, with HSE06 for the band edges that are marked so", "program": "dft", "known_error": "In our tests on ten faces, ionisation energies were on average 0.4 eV off in HSE06 and 0.8 in r²SCAN, and up to 1.1 and 1.7 too low (MgO), and seven faces' affinities 0.3 and 0.4 eV off on average, and up to 0.9 and 1.2; the surface energy is untested."}, "notes": ["The cut parts a slightly buckled plane of atoms, and a face that ends in the whole plane can have very different values.", "The cut breaks 11.1 Ba–S (3.27 to 3.33 Å) and 3.7 Bi–S (3.06 Å) bonds per nm², for the two new faces together.", "The slab is bare and stoichiometric. A learned potential (PET-OMat) chose its cut and starting positions, from which r²SCAN+rVV10 relaxed it, with its middle held. A reconstruction may have been missed.", "The remaining notes are on the crystal's structure and ground state.", "Without spin–orbit coupling, the gap in r²SCAN+rVV10 of a compound of Pb, Bi or Po can be far wider than the real one, as it is in PbTe and Bi₂Te₃.", "With spin–orbit coupling a gap in r²SCAN+rVV10 is usually too narrow, so it needn't be nearer the real one than the gap without."], "caution": "The crystal's structure or ground state is in some doubt; see the notes after the results.", "values": {"surface_energy_J_per_m2": 0.55, "ionisation_energy_eV": 4.17, "electron_affinity_eV": 1.35, "ionisation_energy_hse06_eV": 4.45, "electron_affinity_hse06_eV": 1.13, "gap_at_face_eV": 2.81, "tensile_surface_stress_averaged_over_directions_N_per_m": 0.1, "outer_atoms_move_out_from_slab_middle_A": {"Ba": -0.36}}, "structure": {"cell": {"a": 12.151, "b": 8.916, "c": 8.901}, "sites": [["Ba", "8d", 0.1774, 0.0094, 0.114], ["Bi", "4c", 0.4842, 0.25, 0.9595], ["Al", "4c", 0.4054, 0.25, 0.3246], ["S", "4c", 0.0046, 0.25, 0.9695], ["S", "4c", 0.2265, 0.25, 0.3781], ["S", "4c", 0.2859, 0.25, 0.869], ["S", "8d", 0.0549, 0.5506, 0.6768]], "relaxed_in": "r²SCAN+rVV10", "starting_structure": "a guess, made by putting other elements into another crystal's structure, and relaxing or resizing it with learned potentials", "slab": {"atoms": 108, "thickness_A": 26.7, "surface_cell": {"a": 8.9, "b": 12.15, "gamma": 90.0}}}, "ground_state": {"method": "r²SCAN+rVV10", "program": "dft", "energy_above_hull_meV_per_atom": 0, "magnetic_order": "none"}, "notes_on_the_results": {"notes": ["The values leave out spin–orbit coupling, which takes the crystal's gap from 2.81 to 2.42 eV, and can move both band edges.", "The remaining notes are on the crystal's structure and ground state.", "The ground state's band edges weren't searched for again with spin–orbit coupling, so its gap with that may be too wide."]}, "run_times": {"this_property": ["The learned potential PET-OMat, first guess at the structure, which DFT may not use (36 atoms): 11 s on 4 vCPUs (AMD EPYC).", "The learned potential PET-OMat, screening and relaxations of candidate slabs, 3 runs (at most 128 atoms): from 69 s (1 face) to 9.4 min (12 faces) on 16 vCPUs (AMD EPYC), summing to 12 min.", "r²SCAN+rVV10 relaxation in a fixed cell, 6 runs (4 k-points, cell with vacuum): from 23 s (36 atoms, 5 steps) to 93 s (108 atoms, 5 steps) on 16 vCPUs (AMD EPYC), summing to 5.2 min.", "r²SCAN+rVV10 single point, 12 runs: from 10 s (36 atoms, 16 k-points) to 41 s (108 atoms, 6 k-points, cell with vacuum) on 16 vCPUs, summing to 4.2 min.", "r²SCAN+rVV10 single point with band energies, 4 runs: from 10 s (36 atoms, 18 k-points, bands at 1 k-point) to 2.4 min (108 atoms, 4 k-points, bands at 12 k-points, cell with vacuum) on 16 vCPUs, summing to 6.2 min.", "r²SCAN+rVV10 single point with band energies (36 atoms, 8 k-points, bands at 1 k-point): 17 s on 4 vCPUs (AMD EPYC).", "HSE06 single point with band energies (36 atoms, 8 k-points, bands at 2 k-points): 61 s on 32 vCPUs (Intel Xeon).", "HSE06 single point, 3 runs (cell with vacuum): from 59 s (72 atoms, 1 k-point) to 1.9 min (72 atoms, 2 k-points) on 16 vCPUs, summing to 4.2 min.", "Together these used 9.1 vCPU-hours.", "These runs were for 3 cuts of its faces together."]}}